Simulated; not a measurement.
{"formula": "YCu9Ag2", "space_group": "R-3m", "property": "optical response and colour of a metal", "method": {"name": "r²SCAN", "program": "dft", "known_error": "In our tests on 21 metals, its reflectance near 633 nm missed the measured one by 4 percentage points in the median, but by 19 to 28 in copper, TiN and AuAl₂, and in an earlier test by 38 in VN."}, "notes": ["The spectrum is that of independent particles, without local fields or spin–orbit coupling. The free electrons' damping isn't calculated, but taken as 0.1 eV. The transitions between bands are smeared by 0.1 eV, and their lifetimes, which would smooth peaks and dips, are left out.", "A reflectance is a flat surface's at normal incidence, and the colour is that of its mirror reflection in daylight. They and ε are means over polarisations. The film is free-standing and has that mean ε, and the sunlight is AM1.5G. The sphere is far smaller than the wavelength, and a value for a range is a mean over photon energy.", "r²SCAN puts the filled d bands of Cu too high, so any transitions from them begin too low, in a true metal by some tenths of an eV.", "The lowest plasmon is taken as the first energy at which ε₁ rises through zero with an ε₂ under 2, or under 5 if that zero is sharp. The strongest peak of energy loss can lie far higher."], "structure": {"cell": {"a": 4.945, "c": 23.703}, "sites": [["Y", "3a", 0, 0, 0], ["Cu", "3b", 0, 0, 0.5], ["Cu", "6c", 0, 0, 0.3336], ["Cu", "18h", 0.1652, 0.8348, 0.2486], ["Ag", "6c", 0, 0, 0.145]], "relaxed_in": "r²SCAN", "starting_structure": "a calculated one from the Alexandria database"}, "values": {"unscreened_plasma_energy_of_free_electrons_eV": 4.84, "least_unscreened_plasma_energy_over_polarisations_eV": 4.38, "polarisation_of_plasmon_and_onset": "along c", "lowest_plasmon_eV": 7.57, "interband_onset_eV": null, "reflectance_percent": {"450 nm": 59, "550 nm": 61, "633 nm": 69, "650 nm": 71}, "permittivity_at_633_nm": {"ε1": -12, "ε2": 13}, "interband_ε2": {"0.5 eV": 132, "0.75 eV": 73, "1 eV": 44, "1.25 eV": 28, "1.5 eV": 21, "2 eV": 12, "3 eV": 9.8, "5 eV": 4.6}, "plasmonic_quality_−ε1/ε2_at_633_nm": 0.92, "colour_CIELAB": {"L*": 83, "a*": 4, "b*": 3, "C*": 5}, "sunlight_absorbed_by_an_opaque_piece_percent": 28, "daylight_through_a_10_nm_film_percent": 31, "width_of_hyperbolic_range_eV": 0.0, "absorption_of_a_small_sphere_in_water_um2_per_um3": {"400 to 700 nm": 20, "700 to 1350 nm": 3.3}, "mean_interband_ε2_from_800_to_2500_nm": 53}, "ground_state": {"method": "r²SCAN", "program": "dft", "energy_above_hull_meV_per_atom": 30, "magnetic_order": "none"}, "notes_on_the_results": {"notes": ["The free electrons' plasma energy is 4.84 eV (4.4 across c and 5.6 along c). The plasmon is given for light polarised along c, where the crystal conducts best. With the transitions between bands, the lowest plasmon lies at 7.57 eV, where that polarisation's ε₁ rises through zero and ε₂, with the free electrons' part, is 1.9. By axis, the lowest plasmons are: none under 8 eV across c and 7.57 eV along c.", "For light polarised along c, the ε₂ of the transitions between bands is already over 1 at 0.3 eV, the lowest energy that is looked at, so no onset is given. A clear window, in which it stays under 1 just above the plasmon, is looked for only where the plasmon lies under 5 eV.", "The absorption of a small sphere of it in water has no strong, clear peak between 0.5 and 5 eV, but rises to 102 μm² per μm³ by 5 eV. The sphere's plasmon needs ε₁ near −3.5 and a small ε₂.", "From 7.57 eV to 8 eV, the highest that is looked at, ε₁ is negative for one polarisation and positive for another. But to count as hyperbolic it has to be larger in size than ε₂ in both, and no such range is 0.05 eV wide. Within that stretch it comes nearest at 7.80 eV, where ε is −0.35 + 2.1i across c and 0.34 + 2.1i along c."]}, "run_times": {"this_property": ["r²SCAN single point with independent-particle optics (12 atoms, 392 k-points, 169 bands, k·p interpolation between the k-points): 2.0 min on 4 vCPUs (AMD EPYC)."]}}